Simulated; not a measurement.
{"formula": "Cu2InIrO6", "space_group": "C2/c", "property": "magnetic ground state among collinear orders", "method": {"name": "r²SCAN", "program": "dft", "known_error": "On oxides and halides that come out as metals without a U in our tests, it told rightly whether a magnet has a net moment or is an antiferromagnet in 25 of 44, and gave moments to 32 of 38 that have no magnetic order. Its competing phases and elements may have used any of our builds. Put on one zero, their energies agreed within 0.13 meV per atom in nine of ten, but about one magnetic run in fifty ended in another state."}, "notes": ["The moments are spins alone, and a site's is that within a sphere whose radius is about 0.4 of its atom's shortest bond.", "A label such as O1 counts that element's sites, in the structure's order.", "The values with spin–orbit coupling rest on a further run, with no atom moved and the spins started along c. All the others leave it out.", "r²SCAN binds monovalent Cu in oxides too weakly against divalent Cu and the metal, by about 0.1 eV for each Cu atom in our test against measurement. So it makes Cu₂O unstable against CuO and Cu, though the real one is stable.", "Without a U, r²SCAN can turn an insulating oxide or halide with moments into a metal.", "r²SCAN can give a metal moments that are too large, or that the real one lacks, and can choose the wrong order."], "caution": "Some of these results are doubtful; see the notes after them.", "structure": {"cell": {"a": 9.578, "b": 9.077, "c": 5.435, "beta": 96.88}, "sites": [["Cu", "8f", 0.1776, 0.0938, 0.3018], ["In", "4e", 0, 0.4103, 0.25], ["Ir", "4e", 0, 0.7748, 0.25], ["O", "8f", 0.109, 0.2407, 0.0726], ["O", "8f", 0.1111, 0.3969, 0.6214], ["O", "8f", 0.1242, 0.0862, 0.6368]], "relaxed_in": "r²SCAN", "starting_structure": "a calculated one from the Alexandria database"}, "values": {"magnetic_order": "antiferromagnetic", "kind_of_order_is_decided_in_this_method": true, "net_moment_μB_per_formula_unit": 0.0, "site_moments_μB": {"Cu": [0.4, -0.4], "O1": [0.07, -0.07], "O3": [0.21, -0.21]}, "with_spin_orbit": {"sizes_of_spin_moments_μB": {"Cu": 0.4, "O": {"from": 0.02, "to": 0.2}}}, "without_it_on_the_same_k_points": {"sizes_of_spin_moments_μB": {"Cu": 0.4, "O": {"from": 0.02, "to": 0.21}}}, "list_of_orders": [{"order": "the ground state's order (spins opposed in all of the Cu–Cu pairs at 3.38 Å)", "energy_meV_per_magnetic_atom": -11.3}, {"order": "no moments", "energy_meV_per_magnetic_atom": 0}]}, "ground_state": {"method": "r²SCAN", "program": "dft", "energy_above_hull_meV_per_atom": 117}, "notes_on_the_results": {"notes": ["By their coarse meshes of k-points, the list's energies can be several meV off.", "Spins are parallel out to 3.21 Å, and opposed in all of the Cu–Cu pairs at 3.38 Å and in all at 3.73 Å. The spins form alternating (100) layers, 1.4 to 3.4 Å apart.", "This is the lowest state found from ten collinear starts. The list's distances and energies, per Cu, are from rougher runs with fewer k-points, on the structure relaxed from parallel spins. With the two compared states relaxed and with the full k-points, this state lies 13.6 meV per Cu below the state without moments."]}}